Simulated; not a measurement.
{"formula": "Sc3Ru2Zn", "space_group": "P4/mmm", "property": "relaxed structure and formation energy", "method": {"name": "r²SCAN", "program": "dft", "known_error": "On alloys and other crystals with few anions or none in our tests, it missed measured formation enthalpies by 0.05 eV per atom and volumes by 1.5% on average. Its competing phases and elements may have used one too. Put on one zero, their energies agreed within 0.13 meV per atom in nine of ten, but about one magnetic run in fifty ended in another state."}, "notes": ["A learned potential took the relaxation's first steps, and DFT finished it. No distortion of lower symmetry was looked for, except any that an order of spins or orbitals brings, so the crystal may be unstable against one.", "The hull is built from a list of measured and predicted phases of these elements, in the same method. Most of those were relaxed by a learned potential and then loosely by DFT, which in a few left the potential's cell as it was.", "In our tests the cohesive energies of 22 transition metals missed by 0.4 eV per atom on average, and a compound carries its elements' errors in proportion.", "The states at the Fermi level are averaged over about 0.1 eV.", "A label such as Sc1 counts that element's sites, in the structure's order."], "structure": {"cell": {"a": 3.243, "c": 9.749}, "sites": [["Sc", "1a", 0, 0, 0], ["Sc", "2g", 0, 0, 0.3168], ["Ru", "2h", 0.5, 0.5, 0.1666], ["Zn", "1d", 0.5, 0.5, 0.5]], "relaxed_in": "r²SCAN", "before_relaxation": {"source": "a calculated one, made by putting other elements into a structure from the Materials Project or the Crystallography Open Database and relaxing it with the learned potential PET-OMat", "space_group": "P4/mmm", "cell": {"a": 3.217, "c": 10.146}, "sites": [["Sc", "1a", 0, 0, 0], ["Sc", "2g", 0, 0, 0.3119], ["Ru", "2h", 0.5, 0.5, 0.1647], ["Zn", "1d", 0.5, 0.5, 0.5]]}}, "values": {"formation_energy_eV_per_atom": -0.575, "energy_above_hull_meV_per_atom": 1, "cohesive_energy_eV_per_atom": 4.93, "band_gap_eV": 0.0, "states_at_fermi_level_per_eV_per_atom": 0.63, "unenhanced_sommerfeld_coefficient_mJ_per_K2_per_mol_of_atoms": 1.48, "density_g_per_cm3": 6.52, "volume_Å3_per_atom": 17.09, "magnetic_order": "none", "dimensions_of_bonding": 3, "is_polar": false, "nearest_neighbours_Å": {"Sc–Ru": 2.72, "Sc–Zn": 2.91}, "neighbours": {"Sc1": "8 Ru at 2.81 Å and 6 Sc (2 at 3.09 and 4 at 3.24 Å)", "Sc2": "4 Ru at 2.72 Å, 4 Zn at 2.91 Å and 6 Sc (1 at 3.09, 4 at 3.24 and 1 at 3.57 Å)", "Ru": "8 Sc (4 at 2.72 and 4 at 2.81 Å), 5 Ru (4 at 3.24 and 1 at 3.25 Å) and 1 Zn at 3.25 Å", "Zn": "8 Sc at 2.91 Å, 4 Zn at 3.24 Å and 2 Ru at 3.25 Å"}, "lowest_mixture_of_other_formulas": [{"formula": "Sc6Ru5Zn", "space_group": "Immm", "share_of_atoms": 0.5, "formation_energy_eV_per_atom": -0.591, "structure_is_from": "Alexandria"}, {"formula": "Sc2RuZn", "space_group": "P4/mmm", "share_of_atoms": 0.5, "formation_energy_eV_per_atom": -0.561, "structure_is_by_analogy": true}], "energy_above_that_mixture_meV_per_atom": 1}, "notes_on_the_results": {"notes": ["The formation energy is relative to hcp Sc (ferromagnetic in r²SCAN, unlike the real metal; the moments lower it by about 40 meV per atom), hcp Ru and hcp Zn.", "Another structure of this formula, one built by analogy with a form of Sc₃Pt₂Zn, in space group P-3m1, lies 9 meV per atom above the crystal.", "The relaxed crystal is itself among the listed phases, one built by analogy with a form of Sc₃MgRu₂.", "No lower state came from starting with parallel or opposed spins."]}, "run_times": {"relaxation_and_ground_state": ["The learned potential PET-MAD, first guess at the structure, which DFT may not use (6 atoms): 10 s on 4 vCPUs (Intel Xeon).", "r²SCAN single point, 14 runs: from 6 s (6 atoms, 100 k-points, spin-polarised) to 25 s (12 atoms, 200 k-points, spin-polarised, light settings) on 4 vCPUs (AMD EPYC), summing to 3.2 min.", "r²SCAN relaxation (6 atoms, 384 k-points, 5 steps): 15 s on 4 vCPUs (AMD EPYC).", "r²SCAN relaxation (6 atoms, 864 k-points, 4 steps): 16 s on 16 vCPUs (AMD EPYC).", "r²SCAN single point with band energies (6 atoms, 432 k-points, bands at 205 k-points): 17 s on 4 vCPUs (AMD EPYC).", "Together these used 20 vCPU-minutes."]}}